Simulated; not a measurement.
{"formula": "CdUO2(TeO3)2", "space_group": "C2/m", "property": "refractive index and optical absorption", "method": {"name": "r²SCAN+rVV10 by independent particles, moved to HSE06's gap, without excitons, local fields, phonons or spin–orbit coupling", "program": "dft", "known_error": "In our tests on 54 crystals with direct gaps over 1.2 eV, it missed the refractive index measured below the gap by 3% on average, while Abbe numbers were about a quarter too high, and absorption near the edge was often only half the measured."}, "notes": ["The onsets share the error of HSE06's gap.", "Coordinates of k are in the reciprocal axes of the conventional cell.", "The remaining notes are on the crystal's structure and ground state.", "Where empty 5f levels set the gap, that in r²SCAN+rVV10 can be far narrower than a hybrid functional's, and we haven't tested it against measurement.", "With spin–orbit coupling a gap in r²SCAN+rVV10 is usually too narrow, so it needn't be nearer the real one than the gap without."], "caution": "Some of these results are doubtful; see the notes after them.", "values": {"refractive_index_at_long_wavelengths": 2.0, "electronic_permittivity": 4.0, "refractive_index_at_589_nm": 2.04, "refractive_index_at_589_nm_by_polarisation": {"at 53° from a": 1.95, "along b": 2.04, "at 32° from c": 2.15}, "birefringence_at_long_wavelengths": 0.194, "birefringence_at_589_nm": 0.201, "abbe_number": 31, "onset_of_direct_absorption_at_1_per_μm_eV": 4.28, "onset_above_band_gap_eV": 0.46, "onset_of_direct_absorption_at_10_per_μm_eV": 4.72, "direct_absorption_at_589_nm_per_μm": 0, "efficiency_of_an_ideal_solar_cell_0.5_μm_thick_by_direct_absorption_percent": 0.0}, "structure": {"cell": {"a": 12.917, "b": 6.014, "c": 5.042, "beta": 110.33}, "sites": [["Cd", "2a", 0, 0, 0], ["U", "2d", 0, 0.5, 0.5], ["Te", "4i", 0.2013, 0, 0.7315], ["O", "4i", 0.1639, 0, 0.3435], ["O", "4i", 0.4141, 0, 0.7151], ["O", "8j", 0.1017, 0.2214, 0.7729]], "relaxed_in": "r²SCAN+rVV10", "starting_structure": "a calculated one from the Alexandria database"}, "ground_state": {"method": "r²SCAN+rVV10", "program": "dft", "energy_above_hull_meV_per_atom": 36, "magnetic_order": "none"}, "notes_on_the_results": {"notes": ["Every transition is moved up by 1.59 eV, which makes the least direct gap 3.85 eV, as in HSE06. The band gap in HSE06 is 3.82 eV, and without phonons nothing is absorbed between the two.", "The transition across r²SCAN+rVV10's least direct gap, at the zone-boundary point k = (0, 0, 0.5), is forbidden or nearly so: its Kane energy 2|p|²/m is under 0.01 eV. The first transition at that point whose mean Kane energy is 1 eV or more lies 2.24 eV higher.", "Direct absorption that is under 1 per μm, but can still matter in a thick piece, begins at the least direct gap of 3.85 eV.", "Some polarisation reaches 1 per μm at 4.17 eV, and at 4.43 eV all of them do, a spread of 0.26 eV. The first polarisation lies at 41° from a and the last along b, 90° apart.", "Up to 11 eV, the mean ε₂, smoothed by 0.1 eV, has peaks of 5.5 at 7.9 eV and 4.7 at 9.2 eV.", "Local fields would lower the index and the absorption most for light polarised perpendicular to its layers. In our tests on four layered semiconductors, that index less the one within the layers was 0.2 to 0.6 too high, so a large birefringence may be half the real one, and a small one many times too small or of the wrong sign. With an empty 5f shell, the real absorption can begin far under HSE06's gap. UO₃'s begins about 1 eV under it (Wei et al., Chem. Sci. 16, 6744, 2025), and uranyl salts absorb from 2.5 eV (Skrodzki et al., Sci. Rep. 8, 11629, 2018), though our HSE06 gives UO₂F₂ a gap of 5.0 eV. If p, d or f levels of uranium and Te form a band edge, spin–orbit coupling mixes them, which can brighten a weak or forbidden transition, though not one that parity forbids, and can shrink the spread between polarisations. r²SCAN+rVV10 misplaces the f levels of uranium, so the transitions from or to them are unreliable.", "Spin–orbit coupling, which is left out, narrows the least direct gap by 0.17 eV, and may move the onsets by as much.", "A uranyl group also absorbs light from about 2.5 eV (Skrodzki et al., 2018, Sci. Rep. 8, 11629), by an excitation within the group, which a band gap leaves out."]}, "run_times": {"this_property": ["HSE06 single point with band energies (12 atoms, 48 k-points, bands at 3 k-points): 14 min on 16 vCPUs (Intel Xeon).", "r²SCAN+rVV10 single point with independent-particle optics (12 atoms, 96 k-points, 48-point k-mesh for the optics, 108 bands, k·p interpolation between the k-points): 58 s on 4 vCPUs (Intel Xeon).", "r²SCAN+rVV10 single point with independent-particle optics (12 atoms, 96 k-points, 1 k-point for the optics, 31 empty bands): 49 s on 4 vCPUs (Intel Xeon).", "Together these used 3.8 vCPU-hours."]}}